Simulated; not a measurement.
{"series": "the reactions of one O vacancy (at O129, a vacancy of O) in a stack of amorphous Al₂O₃ on amorphous InGaZn₄O₇, by the reagent", "what_changes": "the reagent", "about": "These values are gathered from the members' own records, and the series may have further members that aren't given here. A pair of members is compared in the methods that have both. The methods disagree on it if two put it in opposite orders, each by more than any stated margin, and it's otherwise too close to tell if one is within that margin. Signs are counted likewise. A percentage is null where the mean size is within the margin. Agreement between methods doesn't show that they're right.", "quantities": [{"quantity": "the barrier from the start, in eV", "methods_and_checks": [{"for": ["H that leaves", "a proton that strips its H"], "about": "Plane-wave PAW DFT, with waves that fade out about a cutoff of 510 eV and end at 561, the one k-point (¼, ¼, ¼) and 0.01 eV of Gaussian smearing. A learned potential proposed each route, and r²SCAN and HSE06 each relaxed its ends and its elastic band, unless a member's note says otherwise. The other hybrids are single points on HSE06's path, and the other functionals on r²SCAN's. Each member has its own lowest route, so the partner atoms can differ, as well as what the series changes. A route has a start and an end. Each is this route's own local minimum, with the reactants or the products side by side, and their lowest form can lie well under it. Against 10 measured activation energies of H₂'s reaction with dangling bonds and of the H's loss, with zero-point terms, HSE06 was 0.35 eV off on average (16% of their size). That missed our marks, but beat predicting no change between like cases. The others' mean misses were: HISS 0.36 eV (17%), r²SCAN 0.39 eV (18%). At the Si and Ge of a channel, its barriers counted from H₂ in the gas were on average 0.33 eV too low (21%), and its energies to free an H atom 0.48 eV too high (18%). Some of the measured barriers count from H₂ dissolved in the oxide, which could move that first error by 0.1 eV (6%) either way. Those are all in Si, SiGe, SiC or SiO₂, and no other material's, passivant's or step's energy was checked."}, {"for": ["H₂"], "about": "Plane-wave PAW DFT, with waves that fade out about a cutoff of 510 eV and end at 561, the one k-point (¼, ¼, ¼) and 0.01 eV of Gaussian smearing. A learned potential proposed each route, and r²SCAN and HSE06 each relaxed its ends and its elastic band, unless a member's note says otherwise. The other hybrids are single points on HSE06's path, and the other functionals on r²SCAN's. Each member has its own lowest route, so the partner atoms can differ, as well as what the series changes. A route has a start and an end. Each is this route's own local minimum, with the reactants or the products side by side, and their lowest form can lie well under it. A site alone was relaxed once from the clean stack's structure, with no search for lower forms. Against 10 measured activation energies of H₂'s reaction with dangling bonds and of the H's loss, with zero-point terms, HSE06 was 0.35 eV off on average (16% of their size). That missed our marks, but beat predicting no change between like cases. The others' mean misses were: HISS 0.36 eV (17%), r²SCAN 0.39 eV (18%). At the Si and Ge of a channel, its barriers counted from H₂ in the gas were on average 0.33 eV too low (21%), and its energies to free an H atom 0.48 eV too high (18%). Some of the measured barriers count from H₂ dissolved in the oxide, which could move that first error by 0.1 eV (6%) either way. Those are all in Si, SiGe, SiC or SiO₂, and no other material's, passivant's or step's energy was checked."}], "members": [{"member": "H that leaves", "note": "The step is H in the O vacancy → the vacancy + H on a nearby anion, in a cell of charge +1. In r²SCAN another route's start, with the reactants placed otherwise, lies 0.21 eV under this one's, so the barrier from there is that much higher.", "HSE06": 1.21, "HISS": 1.44, "r²SCAN": 1.2}, {"member": "H₂", "note": "The step is the O vacancy + H₂ → 2 H on its cations. In HSE06 and r²SCAN the start lies under 0.03 eV below the top, and so is hardly a minimum. In r²SCAN another route's start, with the reactants placed otherwise, lies 0.33 eV under this one's, so the barrier from there is that much higher. The two paths differ in whether Al152–H275 changes, so some of the functionals' spread may come from that.", "HSE06": 0.02, "HISS": 0.05, "r²SCAN": 0.01, "r²SCAN+rVV10": 0.01, "RPBE": 0.0}, {"member": "a proton that strips its H", "note": "The step is H in the O vacancy + H on a nearby anion → the vacancy + H₂, in a cell of charge +2. In r²SCAN another route's end, with the products placed otherwise, lies 1.11 eV under this one's, so the barrier from there is that much higher.", "HSE06": 1.42, "HISS": 1.37, "r²SCAN": 1.41}], "agreement": {"margin": 0.05, "all methods": {"on_each_member's_sign": {"agree": 2, "disagree": 0, "too_close_to_tell": 1}, "on_each_pair's_order": {"agree": 2, "disagree": 1}}, "HISS against HSE06": {"on_each_member's_sign": {"agree": 2, "disagree": 0, "too_close_to_tell": 1}, "on_each_pair's_order": {"agree": 2, "disagree": 1}, "mean_difference": 0.07, "mean_absolute_difference_as_percent_of_the_mean_size": 11.7, "mean_absolute_difference_in_changes_between_members_as_percent_of_their_mean_size": 20.0}, "r²SCAN against HSE06": {"on_each_member's_sign": {"agree": 2, "disagree": 0, "too_close_to_tell": 1}, "on_each_pair's_order": {"agree": 3, "disagree": 0}, "mean_difference": -0.01, "mean_absolute_difference_as_percent_of_the_mean_size": 1.1, "mean_absolute_difference_in_changes_between_members_as_percent_of_their_mean_size": 0.0}}}, {"quantity": "the reverse barrier, in eV", "methods_and_checks": [{"for": ["H that leaves", "a proton that strips its H"], "about": "Plane-wave PAW DFT, with waves that fade out about a cutoff of 510 eV and end at 561, the one k-point (¼, ¼, ¼) and 0.01 eV of Gaussian smearing. A learned potential proposed each route, and r²SCAN and HSE06 each relaxed its ends and its elastic band, unless a member's note says otherwise. The other hybrids are single points on HSE06's path, and the other functionals on r²SCAN's. Each member has its own lowest route, so the partner atoms can differ, as well as what the series changes. A route has a start and an end. Each is this route's own local minimum, with the reactants or the products side by side, and their lowest form can lie well under it. Against 10 measured activation energies of H₂'s reaction with dangling bonds and of the H's loss, with zero-point terms, HSE06 was 0.35 eV off on average (16% of their size). That missed our marks, but beat predicting no change between like cases. The others' mean misses were: HISS 0.36 eV (17%), r²SCAN 0.39 eV (18%). At the Si and Ge of a channel, its barriers counted from H₂ in the gas were on average 0.33 eV too low (21%), and its energies to free an H atom 0.48 eV too high (18%). Some of the measured barriers count from H₂ dissolved in the oxide, which could move that first error by 0.1 eV (6%) either way. Those are all in Si, SiGe, SiC or SiO₂, and no other material's, passivant's or step's energy was checked."}, {"for": ["H₂"], "about": "Plane-wave PAW DFT, with waves that fade out about a cutoff of 510 eV and end at 561, the one k-point (¼, ¼, ¼) and 0.01 eV of Gaussian smearing. A learned potential proposed each route, and r²SCAN and HSE06 each relaxed its ends and its elastic band, unless a member's note says otherwise. The other hybrids are single points on HSE06's path, and the other functionals on r²SCAN's. Each member has its own lowest route, so the partner atoms can differ, as well as what the series changes. A route has a start and an end. Each is this route's own local minimum, with the reactants or the products side by side, and their lowest form can lie well under it. A site alone was relaxed once from the clean stack's structure, with no search for lower forms. Against 10 measured activation energies of H₂'s reaction with dangling bonds and of the H's loss, with zero-point terms, HSE06 was 0.35 eV off on average (16% of their size). That missed our marks, but beat predicting no change between like cases. The others' mean misses were: HISS 0.36 eV (17%), r²SCAN 0.39 eV (18%). At the Si and Ge of a channel, its barriers counted from H₂ in the gas were on average 0.33 eV too low (21%), and its energies to free an H atom 0.48 eV too high (18%). Some of the measured barriers count from H₂ dissolved in the oxide, which could move that first error by 0.1 eV (6%) either way. Those are all in Si, SiGe, SiC or SiO₂, and no other material's, passivant's or step's energy was checked."}], "members": [{"member": "H that leaves", "note": "The step is H in the O vacancy → the vacancy + H on a nearby anion, in a cell of charge +1. In r²SCAN another route's start, with the reactants placed otherwise, lies 0.21 eV under this one's, so the barrier from there is that much higher.", "HSE06": 1.2, "HISS": 1.3, "r²SCAN": 1.06}, {"member": "H₂", "note": "The step is the O vacancy + H₂ → 2 H on its cations. In HSE06 and r²SCAN the start lies under 0.03 eV below the top, and so is hardly a minimum. In r²SCAN another route's start, with the reactants placed otherwise, lies 0.33 eV under this one's, so the barrier from there is that much higher. The two paths differ in whether Al152–H275 changes, so some of the functionals' spread may come from that.", "HSE06": 2.39, "HISS": 2.64, "r²SCAN": 2.43, "r²SCAN+rVV10": 2.38, "RPBE": 2.14}, {"member": "a proton that strips its H", "note": "The step is H in the O vacancy + H on a nearby anion → the vacancy + H₂, in a cell of charge +2. In r²SCAN another route's end, with the products placed otherwise, lies 1.11 eV under this one's, so the barrier from there is that much higher.", "HSE06": 0.29, "HISS": 0.35, "r²SCAN": 0.26}], "agreement": {"margin": 0.05, "all methods": {"on_each_member's_sign": {"agree": 3, "disagree": 0}, "on_each_pair's_order": {"agree": 3, "disagree": 0}}, "HISS against HSE06": {"on_each_member's_sign": {"agree": 3, "disagree": 0}, "on_each_pair's_order": {"agree": 3, "disagree": 0}, "mean_difference": 0.137, "mean_absolute_difference_as_percent_of_the_mean_size": 10.6, "mean_absolute_difference_in_changes_between_members_as_percent_of_their_mean_size": 9.0}, "r²SCAN against HSE06": {"on_each_member's_sign": {"agree": 3, "disagree": 0}, "on_each_pair's_order": {"agree": 3, "disagree": 0}, "mean_difference": -0.0433, "mean_absolute_difference_as_percent_of_the_mean_size": 5.4, "mean_absolute_difference_in_changes_between_members_as_percent_of_their_mean_size": 8.6}}}, {"quantity": "the reaction energy, in eV", "methods_and_checks": [{"for": ["H that leaves", "a proton that strips its H"], "about": "Plane-wave PAW DFT, with waves that fade out about a cutoff of 510 eV and end at 561, the one k-point (¼, ¼, ¼) and 0.01 eV of Gaussian smearing. A learned potential proposed each route, and r²SCAN and HSE06 each relaxed its ends and its elastic band, unless a member's note says otherwise. The other hybrids are single points on HSE06's path, and the other functionals on r²SCAN's. Each member has its own lowest route, so the partner atoms can differ, as well as what the series changes. A route has a start and an end. Each is this route's own local minimum, with the reactants or the products side by side, and their lowest form can lie well under it. Against 10 measured activation energies of H₂'s reaction with dangling bonds and of the H's loss, with zero-point terms, HSE06 was 0.35 eV off on average (16% of their size). That missed our marks, but beat predicting no change between like cases. The others' mean misses were: HISS 0.36 eV (17%), r²SCAN 0.39 eV (18%). At the Si and Ge of a channel, its barriers counted from H₂ in the gas were on average 0.33 eV too low (21%), and its energies to free an H atom 0.48 eV too high (18%). Some of the measured barriers count from H₂ dissolved in the oxide, which could move that first error by 0.1 eV (6%) either way. Those are all in Si, SiGe, SiC or SiO₂, and no other material's, passivant's or step's energy was checked."}, {"for": ["H₂"], "about": "Plane-wave PAW DFT, with waves that fade out about a cutoff of 510 eV and end at 561, the one k-point (¼, ¼, ¼) and 0.01 eV of Gaussian smearing. A learned potential proposed each route, and r²SCAN and HSE06 each relaxed its ends and its elastic band, unless a member's note says otherwise. The other hybrids are single points on HSE06's path, and the other functionals on r²SCAN's. Each member has its own lowest route, so the partner atoms can differ, as well as what the series changes. A route has a start and an end. Each is this route's own local minimum, with the reactants or the products side by side, and their lowest form can lie well under it. A site alone was relaxed once from the clean stack's structure, with no search for lower forms. Against 10 measured activation energies of H₂'s reaction with dangling bonds and of the H's loss, with zero-point terms, HSE06 was 0.35 eV off on average (16% of their size). That missed our marks, but beat predicting no change between like cases. The others' mean misses were: HISS 0.36 eV (17%), r²SCAN 0.39 eV (18%). At the Si and Ge of a channel, its barriers counted from H₂ in the gas were on average 0.33 eV too low (21%), and its energies to free an H atom 0.48 eV too high (18%). Some of the measured barriers count from H₂ dissolved in the oxide, which could move that first error by 0.1 eV (6%) either way. Those are all in Si, SiGe, SiC or SiO₂, and no other material's, passivant's or step's energy was checked."}], "members": [{"member": "H that leaves", "note": "The step is H in the O vacancy → the vacancy + H on a nearby anion, in a cell of charge +1. In r²SCAN another route's start, with the reactants placed otherwise, lies 0.21 eV under this one's, so the barrier from there is that much higher.", "HSE06": 0.01, "HISS": 0.14, "r²SCAN": 0.14}, {"member": "H₂", "note": "The step is the O vacancy + H₂ → 2 H on its cations. In HSE06 and r²SCAN the start lies under 0.03 eV below the top, and so is hardly a minimum. In r²SCAN another route's start, with the reactants placed otherwise, lies 0.33 eV under this one's, so the barrier from there is that much higher. The two paths differ in whether Al152–H275 changes, so some of the functionals' spread may come from that.", "HSE06": -2.37, "HISS": -2.59, "r²SCAN": -2.42, "r²SCAN+rVV10": -2.37, "RPBE": -2.14}, {"member": "a proton that strips its H", "note": "The step is H in the O vacancy + H on a nearby anion → the vacancy + H₂, in a cell of charge +2. In r²SCAN another route's end, with the products placed otherwise, lies 1.11 eV under this one's, so the barrier from there is that much higher.", "HSE06": 1.13, "HISS": 1.02, "r²SCAN": 1.15}], "agreement": {"margin": 0.05, "all methods": {"on_each_member's_sign": {"agree": 2, "disagree": 0, "too_close_to_tell": 1}, "on_each_pair's_order": {"agree": 3, "disagree": 0}}, "HISS against HSE06": {"on_each_member's_sign": {"agree": 2, "disagree": 0, "too_close_to_tell": 1}, "on_each_pair's_order": {"agree": 3, "disagree": 0}, "mean_difference": -0.0667, "mean_absolute_difference_as_percent_of_the_mean_size": 13.1, "mean_absolute_difference_in_changes_between_members_as_percent_of_their_mean_size": 10.0}, "r²SCAN against HSE06": {"on_each_member's_sign": {"agree": 2, "disagree": 0, "too_close_to_tell": 1}, "on_each_pair's_order": {"agree": 3, "disagree": 0}, "mean_difference": 0.0333, "mean_absolute_difference_as_percent_of_the_mean_size": 5.7, "mean_absolute_difference_in_changes_between_members_as_percent_of_their_mean_size": 5.1}}}]}